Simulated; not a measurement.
{"formula": "WMo2S6", "space_group": "P-6m2", "property": "Raman spectrum", "method": {"name": "harmonic modes at Γ, from force constants by displacements in r²SCAN+rVV10, and Born charges and Raman tensors by perturbation theory in r²SCAN, with Placzek's formula for a powder's areas at 532 nm and 300 K, off resonance", "program": "The DFT code, with our own scripts for the modes, their symmetries and their areas", "known_error": "In our tests on 40 insulators, half of 110 measured Raman lines were met within 1.4%, and nine in ten within 7%; the line of largest area was the one that is measured strongest in 8 of 10 crystals (whose spectra we took from memory), and no efficiency was set against a measured one."}, "notes": ["Strongest means of largest area. Widths aren't calculated, and a narrow line may stand taller.", "Only a few kinds of bond are examined in naming a mode's motion, so it may also stretch others.", "Polar modes are given at their transverse frequencies, with only the Raman area that is scattered within about 15 cm⁻¹ of those. Their longitudinal and oblique waves scatter at other frequencies, and are left out of the lines, the total and the shares.", "Stability away from Γ wasn't calculated.", "The values leave out spin–orbit coupling."], "caution": "Some of these results are doubtful; see the notes after them.", "structure": {"cell": {"a": 3.171, "c": 19.269}, "sites": [["W", "1a", 0, 0, 0], ["Mo", "2h", "1/3", "2/3", 0.3234], ["S", "2g", 0, 0, 0.2427], ["S", "2g", 0, 0, 0.4042], ["S", "2h", "1/3", "2/3", 0.0811]], "relaxed_in": "r²SCAN+rVV10", "starting_structure": "a calculated one from the Alexandria database"}, "values": {"lines_allowed_by_symmetry": 12, "strongest_line_cm-1": 385, "strongest_line_percent_of_area": 41, "strongest_line_efficiency_1e-9_per_cm_per_sr": 1300, "total_efficiency_1e-9_per_cm_per_sr": 3300, "lines": [{"frequency_cm-1": 5, "symmetry": "E″", "area_percent_of_strongest": null, "kinetic_energy_and_motion": "Mo 60%, S 40%"}, {"frequency_cm-1": 23, "symmetry": "E′", "area_percent_of_strongest": null, "kinetic_energy_and_motion": "W 42%, S 32%, Mo 26%"}, {"frequency_cm-1": 41, "symmetry": "A1′", "area_percent_of_strongest": null, "kinetic_energy_and_motion": "Mo 61%, S 39%"}, {"frequency_cm-1": 285, "symmetry": "E″", "area_percent_of_strongest": "<1", "kinetic_energy_and_motion": "S 100%; stretches Mo–S"}, {"frequency_cm-1": 285, "symmetry": "E′", "area_percent_of_strongest": "<1", "kinetic_energy_and_motion": "S 100%; stretches Mo–S"}, {"frequency_cm-1": 297, "symmetry": "E″", "area_percent_of_strongest": "<1", "kinetic_energy_and_motion": "S 100%; stretches W–S"}, {"frequency_cm-1": 356, "symmetry": "E′", "area_percent_of_strongest": 53, "kinetic_energy_and_motion": "S 74%, W 26%; stretches W–S"}, {"frequency_cm-1": 384, "symmetry": "E″", "area_percent_of_strongest": "<1", "kinetic_energy_and_motion": "S 60%, Mo 40%; stretches Mo–S"}, {"frequency_cm-1": 385, "symmetry": "E′", "area_percent_of_strongest": 100, "kinetic_energy_and_motion": "S 60%, Mo 40%; stretches Mo–S"}, {"frequency_cm-1": 413, "symmetry": "A1′", "area_percent_of_strongest": 49, "kinetic_energy_and_motion": "S 100%; stretches Mo–S"}, {"frequency_cm-1": 424, "symmetry": "A1′", "area_percent_of_strongest": 44, "kinetic_energy_and_motion": "S 100%; stretches W–S"}, {"frequency_cm-1": 473, "symmetry": "A1′", "area_percent_of_strongest": "<1", "kinetic_energy_and_motion": "S 61%, Mo 39%; stretches Mo–S"}], "optical_modes_by_where_symmetry_allows_them": {"Raman": "4A1′ + 4E″", "infrared": "4A2″", "Raman and infrared": "4E′"}, "mean_electronic_permittivity": 10.82}, "ground_state": {"method": "r²SCAN+rVV10", "program": "dft", "energy_above_hull_meV_per_atom": 8, "magnetic_order": "none"}, "notes_on_the_results": {"notes": ["Its lines under 50 cm⁻¹ aren't counted among the strongest, in the shares or in the efficiencies. They lie close to the laser's own line, and their areas go nearly as the inverse square of an unsure frequency. As calculated, and in percent of the strongest line above 50 cm⁻¹, those areas are 148 at 5, 11 at 23 and 6 at 41 cm⁻¹.", "For the three strongest lines above 50 cm⁻¹, the sites with at least 15% of the kinetic energy are: Mo (40%), S2 (30%) and S1 (30%) in the E′ line at 385 cm⁻¹; S3 (74%) and W (26%) in the E′ line at 356 cm⁻¹; S1 (49%) and S2 (47%) in the A1′ line at 413 cm⁻¹. An element's sites are numbered in the structure's order.", "With a least direct gap of only 1.60 eV in r²SCAN+rVV10, the Raman strengths are rough, and in our test a gap of 1.2 eV gave ZnO the wrong strongest line. They grow fast as a gap narrows, so any error in the gap shows in them, and a laser of 2.33 eV that is near the real gap, or above it, gives other strengths, by resonance.", "The lowest frequency is too near zero to tell whether the crystal would distort, since for such a vibration a real one under 20 cm⁻¹ can't be told from an imaginary one.", "The remaining notes are on the crystal's structure and ground state.", "In a separate calculation of its elastic constants at 0 K, a strain lowered the structure's energy, so it came out mechanically unstable. These values are for it undistorted.", "At its size, the gap in r²SCAN+rVV10 is typically 20 to 40% too narrow, by our tests, and can be under half the real one."]}, "run_times": {"this_property": ["r²SCAN+rVV10 finite-difference Γ-point phonons with their ground state (9 atoms, 162 k-points): 26 s on 16 vCPUs (AMD EPYC).", "r²SCAN DFPT permittivity and Born charges with their ground state (9 atoms, 162 k-points, further k-points of its own for the field's response): 18 s on 16 vCPUs (AMD EPYC).", "r²SCAN DFPT Raman tensors and χ⁽²⁾ with their ground state (9 atoms, 98 k-points, 288-point k-mesh for the density and further k-points of its own for the field's response): 2.9 min on 16 vCPUs (AMD EPYC).", "Together these used 57 vCPU-minutes."]}}